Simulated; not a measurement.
{"series": "Core levels after a step on hydroxylated α-Al₂O₃(0001), with 15.3 bridging OH per nm²: ZnEt₂ loses one Et after another, the first as it arrives from the gas", "what_changes": "the number of ligands already lost", "about": "These values are gathered from the members' own records, and the series may have further members that aren't given here. A pair of members is compared in the methods that have both. The methods disagree on it if two put it in opposite orders, each by more than any stated margin, and it's otherwise too close to tell if one is within that margin. Signs are counted likewise. A percentage is null where the mean size is within the margin. Agreement between methods doesn't show that they're right.", "quantities": [{"quantity": "Zn 2p3/2 binding energy from the clean face's vacuum level, in eV", "methods_and_checks": ["Plane-wave PAW DFT in VASP 6.6.1, as the difference of total energies with and without a core hole, corrected on a surface for the hole's periodic images. Each functional takes the same structure, which r²SCAN+rVV10 in our DFT code relaxed, mostly from a learned potential's proposal. Each element's binding energies are tied to one measured line, so the functionals' agreement on their size shows little, and it's their changes between members that test them. The runs have a frozen core, and on our test molecules r²SCAN's 2p shifts of Al, Si, P and S were on average 6 to 7% larger than all-electron PySCF's, by up to 0.6 eV, and some metals' were off by as large a share or more. A small shift whose initial- and final-state parts nearly cancel can be off by a larger one. A member with unlike atoms of an element gives the sort that its note names. Unless the quantity names an element, that atom can be of another element from one member to the next, as the one that binds comes first. Outside metals each face has its own zero, its vacuum level, so a change of binding energy between faces includes that of their potentials, and spectra wouldn't show it as it stands. Members can differ in their site and coverage, and their own records have the known errors."], "members": [{"member": "0", "note": "2p3/2 of Zn in C2H5Zn, bonded to C, and to 3 O of the surface; its sort is unchecked against measurements", "r²SCAN": 1025.62, "HSE06": 1025.65, "PBEsol": 1025.55}, {"member": "1", "note": "2p3/2 of Zn, bonded to 3 O of the surface; its sort is unchecked against measurements", "r²SCAN": 1025.78, "HSE06": 1025.85, "PBEsol": 1025.72}], "agreement": {"margin": 0.1, "all methods": {"on_each_member's_sign": {"agree": 2, "disagree": 0}, "on_each_pair's_order": {"agree": 1, "disagree": 0}}, "HSE06 against r²SCAN": {"on_each_member's_sign": {"agree": 2, "disagree": 0}, "on_each_pair's_order": {"agree": 1, "disagree": 0}, "mean_difference": 0.05, "mean_absolute_difference_as_percent_of_the_mean_size": 0.0, "mean_absolute_difference_in_changes_between_members_as_percent_of_their_mean_size": 25.0}, "PBEsol against r²SCAN": {"on_each_member's_sign": {"agree": 2, "disagree": 0}, "on_each_pair's_order": {"agree": 1, "disagree": 0}, "mean_difference": -0.065, "mean_absolute_difference_as_percent_of_the_mean_size": 0.0, "mean_absolute_difference_in_changes_between_members_as_percent_of_their_mean_size": 6.2}}}, {"quantity": "shift from the substrate's own line, of a surface atom that the species has changed, in eV", "methods_and_checks": ["Plane-wave PAW DFT in VASP 6.6.1, as the difference of total energies with and without a core hole, corrected on a surface for the hole's periodic images. Each functional takes the same structure, which r²SCAN+rVV10 in our DFT code relaxed, mostly from a learned potential's proposal. Each element's binding energies are tied to one measured line, so the functionals' agreement on their size shows little, and it's their changes between members that test them. The runs have a frozen core, and on our test molecules r²SCAN's 2p shifts of Al, Si, P and S were on average 6 to 7% larger than all-electron PySCF's, by up to 0.6 eV, and some metals' were off by as large a share or more. A small shift whose initial- and final-state parts nearly cancel can be off by a larger one. A member with unlike atoms of an element gives the sort that its note names. Unless the quantity names an element, that atom can be of another element from one member to the next, as the one that binds comes first. Outside metals each face has its own zero, its vacuum level, so a change of binding energy between faces includes that of their potentials, and spectra wouldn't show it as it stands. Members can differ in their site and coverage, and their own records have the known errors."], "members": [{"member": "0", "note": "1s of surface O bonded to 2 Al, and to Zn of the species; its sort is unchecked against measurements", "r²SCAN": -0.79, "HSE06": -0.78, "PBEsol": -0.71}, {"member": "1", "note": "1s of surface O bonded to 2 Al, and to Zn of the species; its sort is unchecked against measurements", "r²SCAN": -0.5, "HSE06": -0.49, "PBEsol": -0.42}], "agreement": {"margin": 0.1, "all methods": {"on_each_member's_sign": {"agree": 2, "disagree": 0}, "on_each_pair's_order": {"agree": 1, "disagree": 0}}, "HSE06 against r²SCAN": {"on_each_member's_sign": {"agree": 2, "disagree": 0}, "on_each_pair's_order": {"agree": 1, "disagree": 0}, "mean_difference": 0.01, "mean_absolute_difference_as_percent_of_the_mean_size": 1.6, "mean_absolute_difference_in_changes_between_members_as_percent_of_their_mean_size": 0.0}, "PBEsol against r²SCAN": {"on_each_member's_sign": {"agree": 2, "disagree": 0}, "on_each_pair's_order": {"agree": 1, "disagree": 0}, "mean_difference": 0.08, "mean_absolute_difference_as_percent_of_the_mean_size": 12.4, "mean_absolute_difference_in_changes_between_members_as_percent_of_their_mean_size": 0.0}}}]}